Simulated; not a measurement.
{"formula": "CoPd2Se6", "space_group": "C2/m", "property": "orbital make-up of the electronic states", "method": {"name": "r²SCAN+rVV10, with Löwdin's projections of the states", "program": "our DFT code", "known_error": "In our tests on 61 crystals, our DFT code and VASP agreed within 0.05 eV on a centre and 1 point on a share nine times in ten, but another choice of orbitals often changes a share by 10 to 60% of itself, and typically moves a centre by 0.1 eV, or by 0.3 for an early metal's d and 0.7 for a metal's p."}, "notes": ["Our DFT code projects the states on free atoms' orbitals, made orthogonal by Löwdin's method, and our own script averages over energy, so counts and shares are approximate.", "A shell's centre is the mean energy of the middle 80% of its filled states, over all its element's atoms, and its marks are the means around their 10% and 90% points. Its count includes its share of the bonds, so a formally empty shell has one too.", "Energies are from the Fermi level, and states are counted down to −12 eV, or −17 for Se 4p. A shell may have gaps between its marks, so its centre is a mean and needn't be a level. Weight in a distant band can pull a mark far out, and the centre too.", "Densities of states are of both spins, and are converged to about 5%, except beside narrow peaks and in dips. Those at the Fermi level are averaged over about 0.1 eV, so beside a steep edge they take in its tail.", "The rest of the states lies in shells that aren't named, such as most elements' outer s, or in no orbital, as between the atoms. Most metals' empty p shells aren't projected on, so their neighbours' counts and shares take in part of that weight.", "These states are calculated without spin–orbit coupling, which would split Se 4p."], "values": {"filled_shells": {"Co 3d": {"electrons_per_atom": 7.7, "centre_eV": -1.63, "lower_mark_eV": -3.7, "upper_mark_eV": -0.6}, "Pd 4d": {"electrons_per_atom": 8.7, "centre_eV": -3.96, "lower_mark_eV": -5.6, "upper_mark_eV": -2.0}, "Se 4p": {"electrons_per_atom": 4.3, "centre_eV": -3.26, "lower_mark_eV": -5.7, "upper_mark_eV": -0.7}}, "states_at_the_fermi_level_per_eV_per_atom": 0.27, "mean_states_per_eV_per_atom_in_ranges_from_the_fermi_level": {"−1.5 to 0 eV": 0.82, "−0.3 to 0 eV": 0.38, "0 to 0.3 eV": 0.19, "0 to 1.5 eV": 0.46}, "shares_at_the_fermi_level_percent": {"Se 4p": 70, "Co 3d": 18, "Pd 4d": 8, "the rest": 4}, "states_at_the_fermi_level_per_eV_per_atom_of_its_element": {"Co 3d": 0.44, "Pd 4d": 0.093, "Se 4p": 0.28}}, "structure": {"cell": {"a": 10.833, "b": 3.672, "c": 11.093, "beta": 122.09}, "sites": [["Co", "2a", 0, 0, 0], ["Pd", "4i", 0.3341, 0, 0.6715], ["Se", "4i", 0.0971, 0, 0.4358], ["Se", "4i", 0.2277, 0, 0.216], ["Se", "4i", 0.4348, 0, 0.0932]], "relaxed_in": "r²SCAN+rVV10", "starting_structure": "a calculated one from the Alexandria database"}, "ground_state": {"method": "r²SCAN+rVV10", "program": "our DFT code", "energy_above_hull_meV_per_atom": 52, "magnetic_order": "none"}, "notes_on_the_results": {"notes": ["Within 1.5 eV of the Fermi level the density of states, per eV and atom and averaged over about 0.1 eV, is highest (1.17) at −0.95 eV. Within 1.5 eV of the Fermi level it is lowest (0.15) at +0.25 eV."]}, "run_times": {"this_property": ["Our DFT code, r²SCAN+rVV10 single point with density of states (9 atoms, 10×10×10 k-mesh, 19×19×19 k-mesh for the density of states): 1.7 min on 16 vCPUs (AMD EPYC)."]}}